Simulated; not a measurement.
{"formula": "BaPdBiSb", "space_group": "Cmcm", "property": "relaxed structure and formation energy", "method": {"name": "r²SCAN+rVV10", "program": "our DFT code"}, "notes": ["A learned potential took the relaxation's first steps, and DFT finished it. No distortion of lower symmetry was looked for, except any that an order of spins or orbitals brings, so the crystal may be unstable against one.", "The values with spin–orbit coupling rest on a further run, with no atom moved. All the others leave it out. In our tests on six compounds, our DFT code and VASP differed by 0.01 eV per atom on average in the coupling's effect on the formation energy.", "The hull is built from a list of measured and predicted phases of these elements, in the same method. Most of those were relaxed by a learned potential and then loosely by DFT, which in a few left the potential's cell as it was.", "In our tests the cohesive energies of 22 transition metals missed by 0.4 eV per atom on average, and a compound carries its elements' errors in proportion.", "Without spin–orbit coupling, which lowers free atoms of Tl, Pb, Bi and Po, the cohesive energy is too high.", "The states at the Fermi level are averaged over about 0.1 eV.", "Our list of phases has no other structure of this formula, so none was compared."], "structure": {"cell": {"a": 4.947, "b": 18.883, "c": 5}, "sites": [["Ba", "4c", 0, 0.1041, 0.25], ["Pd", "4c", 0, 0.3201, 0.25], ["Bi", "4c", 0, 0.7494, 0.25], ["Sb", "4c", 0, 0.4593, 0.25]], "relaxed_in": "r²SCAN+rVV10", "before_relaxation": {"source": "a calculated one from the Open Quantum Materials Database", "space_group": "Cmcm", "cell": {"a": 4.966, "b": 19.1, "c": 5.042}, "sites": [["Ba", "4c", 0, 0.103, 0.25], ["Pd", "4c", 0, 0.3214, 0.25], ["Bi", "4c", 0, 0.7494, 0.25], ["Sb", "4c", 0, 0.4595, 0.25]]}}, "values": {"formation_energy_eV_per_atom": -0.835, "energy_above_hull_meV_per_atom": 17, "cohesive_energy_eV_per_atom": 3.84, "band_gap_eV": 0.0, "states_at_fermi_level_per_eV_per_atom": 0.31, "unenhanced_sommerfeld_coefficient_mJ_per_K2_per_mol_of_atoms": 0.73, "density_g_per_cm3": 8.17, "volume_Å3_per_atom": 29.19, "magnetic_order": "none", "formation_energy_with_spin_orbit_eV_per_atom": -0.822, "band_gap_with_spin_orbit_eV": 0.0, "states_at_fermi_level_with_spin_orbit_per_eV_per_atom": 0.31, "dimensions_of_bonding": 3, "is_polar": false, "nearest_neighbours_Å": {"Pd–Sb": 2.63, "Pd–Bi": 2.81, "Ba–Sb": 3.69}, "neighbours": {"Ba": "6 Sb (2 at 3.69 and 4 at 3.71 Å), 4 Bi (2 at 3.69 and 2 at 3.73 Å) and 4 Pd at 3.80 Å", "Pd": "1 Sb at 2.63 Å, 4 Bi (2 at 2.81 and 2 at 2.82 Å) and 4 Ba at 3.80 Å", "Bi": "4 Pd (2 at 2.81 and 2 at 2.82 Å), 4 Bi at 3.52 Å and 4 Ba (2 at 3.69 and 2 at 3.73 Å)", "Sb": "1 Pd at 2.63 Å, 2 Sb at 2.94 Å and 6 Ba (2 at 3.69 and 4 at 3.71 Å)"}, "lowest_mixture_of_other_formulas": [{"formula": "BaPd2Sb2", "space_group": "P4/nmm", "share_of_atoms": 0.625, "formation_energy_eV_per_atom": -0.873, "structure_is_from": "the Materials Project"}, {"formula": "BaBi2", "space_group": "P2_1/m", "share_of_atoms": 0.375, "formation_energy_eV_per_atom": -0.817, "structure_is_by_analogy": true}], "energy_above_that_mixture_meV_per_atom": 17}, "notes_on_the_results": {"notes": ["The formation energy is relative to bcc Ba, fcc Pd (ferromagnetic in r²SCAN+rVV10, unlike the real metal; the moments lower that metal by about 10 meV per Pd atom), rhombohedral Bi and rhombohedral Sb.", "No lower state came from starting with parallel or opposed spins."], "on_the_method": {"known_error": "On compounds with a large volume per atom in our tests, it missed measured formation enthalpies by 0.06 eV per atom and volumes by 1.7% on average. Its competing phases and elements may have used any of our builds. Put on one zero, their energies agreed within 0.13 meV per atom in nine of ten, but about one magnetic run in fifty ended in another state."}}, "run_times": {"relaxation_and_ground_state": ["The learned potential PET-MAD, first guess at the structure, which DFT may not use (8 atoms): 13 s on 4 vCPUs (AMD EPYC).", "Our DFT code, r²SCAN+rVV10 single point, 7 runs (8 atoms): from 12 s (144 k-points, light settings) to 30 s (144 k-points, spin-polarised, light settings) on 4 vCPUs (AMD EPYC), summing to 2.1 min.", "Our DFT code, r²SCAN+rVV10 single point, 5 runs: from 8 s (8 atoms, 384 k-points) to 19 s (16 atoms, 80 k-points, spin-polarised, light settings) on 16 vCPUs (AMD EPYC), summing to 67 s.", "Our DFT code, r²SCAN+rVV10 relaxation, 2 runs (8 atoms): 15 s (384 k-points, 5 steps) and 19 s (160 k-points, 6 steps) on 16 vCPUs (AMD EPYC).", "Our DFT code, r²SCAN+rVV10 single point with band energies (8 atoms, 216 k-points, bands at 202 k-points): 11 s on 16 vCPUs (AMD EPYC).", "Our DFT code, r²SCAN+rVV10 single point with density of states (8 atoms, 72 k-points, 576-point k-mesh for the density of states): 18 s on 16 vCPUs (AMD EPYC).", "Our DFT code, r²SCAN+rVV10+SOC single point with density of states (8 atoms, 72 k-points, 576-point k-mesh for the density of states): 23 s on 16 vCPUs (AMD EPYC).", "Together these used 50 vCPU-minutes."]}}